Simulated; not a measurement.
{"formula": "TiPd4Au5", "space_group": "P-1", "property": "relaxed structure and formation energy", "method": {"name": "r²SCAN", "program": "our DFT code", "known_error": "On alloys and other crystals with few anions or none in our tests, it missed measured formation enthalpies by 0.05 eV per atom and volumes by 1.5% on average. Its competing phases and elements may have used any of our builds. Put on one zero, their energies agreed within 0.13 meV per atom in nine of ten, but about one magnetic run in fifty ended in another state."}, "notes": ["A learned potential took the relaxation's first steps, and DFT finished it. No distortion of lower symmetry was looked for, except any that an order of spins or orbitals brings, so the crystal may be unstable against one.", "The values with spin–orbit coupling rest on a further run, with no atom moved. All the others leave it out. In our tests on six compounds, our DFT code and VASP differed by 0.01 eV per atom on average in the coupling's effect on the formation energy.", "The hull is built from a list of measured and predicted phases of these elements, in the same method. Most of those were relaxed by a learned potential and then loosely by DFT, which in a few left the potential's cell as it was.", "In our tests the cohesive energies of 22 transition metals missed by 0.4 eV per atom on average, and a compound carries its elements' errors in proportion.", "The states at the Fermi level are averaged over about 0.1 eV.", "A label such as Pd1 counts that element's sites, in the structure's order.", "The formation energy is relative to ω-Ti (lower in r²SCAN than its usual form), fcc Pd (ferromagnetic in r²SCAN, unlike the real metal; the moments lower that metal by about 10 meV per Pd atom) and fcc Au.", "Our list of phases has no other structure of this formula, so none was compared."], "values": {"formation_energy_eV_per_atom": -0.282, "energy_above_hull_meV_per_atom": 36, "cohesive_energy_eV_per_atom": 4.1, "band_gap_eV": 0.0, "states_at_fermi_level_per_eV_per_atom": 0.5, "unenhanced_sommerfeld_coefficient_mJ_per_K2_per_mol_of_atoms": 1.17, "density_g_per_cm3": 14.97, "volume_Å3_per_atom": 16.18, "magnetic_order": "none", "formation_energy_with_spin_orbit_eV_per_atom": -0.294, "band_gap_with_spin_orbit_eV": 0.0, "states_at_fermi_level_with_spin_orbit_per_eV_per_atom": 0.49, "dimensions_of_bonding": 3, "is_polar": false, "nearest_neighbours_Å": {"Ti–Pd": 2.7, "Pd–Au": 2.78, "Au–Au": 2.79}, "neighbours": {"Ti": "6 Pd (2 at 2.70, 2 at 2.75 and 2 at 2.88 Å) and 6 Au (2 at 2.82, 2 at 2.84 and 2 at 2.86 Å) [cuboctahedron]", "Pd1": "1 Ti at 2.70 Å, 8 Au at 2.78 to 2.93 Å and 3 Pd (1 at 2.84, 1 at 2.93 and 1 at 2.99 Å) [cuboctahedron]", "Pd2": "2 Ti at 2.75 and 2.88 Å, 7 Au at 2.79 to 2.91 Å and 3 Pd (1 at 2.81, 1 at 2.84 and 1 at 2.93 Å) [cuboctahedron]", "Au1": "6 Au (2 at 2.79, 2 at 2.80 and 2 at 2.88 Å), 4 Pd (2 at 2.83 and 2 at 2.84 Å) and 2 Ti at 2.86 Å [cuboctahedron]", "Au2": "7 Pd at 2.78 to 2.93 Å, 4 Au at 2.79 to 2.91 Å and 1 Ti at 2.84 Å [cuboctahedron]", "Au3": "6 Pd at 2.78 to 2.91 Å, 5 Au at 2.80 to 2.91 Å and 1 Ti at 2.82 Å [cuboctahedron]"}, "lowest_mixture_of_other_formulas": [{"formula": "TiPd4Au4", "space_group": "I4/mmm", "share_of_atoms": 0.9, "formation_energy_eV_per_atom": -0.354, "structure_is_by_analogy": true}, {"formula": "Au", "share_of_atoms": 0.1}], "energy_above_that_mixture_meV_per_atom": 36}, "structure": {"cell": {"a": 4.878, "b": 5.712, "c": 6.318, "alpha": 76.24, "beta": 75.33, "gamma": 75.19}, "sites": [["Ti", "1a", 0, 0, 0], ["Pd", "2i", 0.1956, 0.2876, 0.6129], ["Pd", "2i", 0.3918, 0.0986, 0.1958], ["Au", "1c", 0, 0.5, 0], ["Au", "2i", 0.2052, 0.801, 0.6034], ["Au", "2i", 0.3916, 0.6075, 0.2001]], "relaxed_in": "r²SCAN", "before_relaxation": {"source": "a calculated one from the Alexandria database", "space_group": "P-1", "cell": {"a": 4.926, "b": 5.749, "c": 6.39, "alpha": 76.41, "beta": 75.31, "gamma": 75.04}, "sites": [["Ti", "1a", 0, 0, 0], ["Pd", "2i", 0.1957, 0.2888, 0.6117], ["Pd", "2i", 0.3936, 0.0983, 0.1957], ["Au", "1c", 0, 0.5, 0], ["Au", "2i", 0.2043, 0.8016, 0.6038], ["Au", "2i", 0.3919, 0.6072, 0.2001]]}}, "notes_on_the_results": {"notes": ["No lower state came from starting with parallel or opposed spins. The first, coarse run had moments, which died in the relaxation."]}, "run_times": {"relaxation_and_ground_state": ["The learned potential PET-MAD, first guess at the structure, which DFT may not use (10 atoms): 16 s on 4 vCPUs (Intel Xeon).", "Our DFT code, r²SCAN single point (10 atoms, 60 k-points, spin-polarised): 32 s on 4 vCPUs (AMD EPYC).", "Our DFT code, r²SCAN single point, 12 runs: from 5 s (10 atoms, 210 k-points, light settings) to 40 s (20 atoms, 120 k-points, spin-polarised, light settings) on 16 vCPUs, summing to 4.3 min.", "Our DFT code, r²SCAN relaxation, 2 runs (10 atoms, 240 k-points, spin-polarised, 5 steps): 41 to 44 s each on 16 vCPUs (AMD EPYC).", "Our DFT code, r²SCAN single point with band energies (10 atoms, 288 k-points, bands at 664 k-points): 32 s on 16 vCPUs (AMD EPYC).", "Our DFT code, r²SCAN single point with density of states (10 atoms, 120 k-points, 960-point k-mesh for the density of states): 12 s on 16 vCPUs (AMD EPYC).", "Our DFT code, r²SCAN+SOC single point with density of states (10 atoms, 120 k-points, 960-point k-mesh for the density of states): 82 s on 16 vCPUs (AMD EPYC).", "Together these used 2.1 vCPU-hours."]}}